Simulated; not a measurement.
{"formula": "Np3ZrP4", "space_group": "Cmmm", "property": "magnetic ground state among collinear orders", "method": {"name": "r²SCAN", "program": "dft", "known_error": "On compounds of Ce, Yb and the actinides in our tests, it told rightly whether a magnet has a net moment or is an antiferromagnet in 29 of 41, and gave moments to 30 of 43 that have no magnetic order."}, "notes": ["The moments are spins alone, and a site's is that within a sphere whose radius is about 0.4 of its atom's shortest bond.", "A label such as Np1 counts that element's sites, in the structure's order.", "The values with spin–orbit coupling rest on a further run, with no atom moved and the spins started along c. All the others leave it out. A small change in an actinide's spin doesn't show that the coupling matters little.", "The polarisation is averaged over about 0.1 eV.", "A partly filled 5f shell has several states in r²SCAN, and a calculation can end in one that is up to 0.1 eV per atom above the lowest, with another gap and another ranking of the magnetic orders. In our tests, r²SCAN's volumes for metals with moments on uranium, plutonium or americium ran from 6% too small to 15% too large.", "The moments on neptunium are the spins alone, without the orbital moment, which opposes the spin and is usually as large or larger. The real moments on neptunium, and their order, may be quite different, and in many such metals they vanish.", "DFT can miss strong correlation in the 5f bands of neptunium, so the real states at the Fermi level may be quite different.", "r²SCAN can give a metal moments that are too large, or that the real one lacks, and can choose the wrong order."], "caution": "Some of these results are doubtful; see the notes after them.", "structure": {"cell": {"a": 7.957, "b": 11.228, "c": 3.989}, "sites": [["Np", "2a", 0, 0, 0], ["Np", "4f", 0.25, 0.25, 0.5], ["Zr", "2b", 0.5, 0, 0], ["P", "4h", 0.2648, 0, 0.5], ["P", "4i", 0, 0.2574, 0]], "relaxed_in": "r²SCAN", "starting_structure": "a calculated one from the Alexandria database"}, "values": {"magnetic_order": "ferromagnetic", "kind_of_order_is_decided_in_this_method": false, "net_moment_μB_per_formula_unit": 11.49, "magnetisation_T": 0.75, "site_moments_μB": {"Np1": 3.58, "Np2": 3.43, "P1": -0.07, "P2": -0.09}, "spin_polarisation_at_fermi_level_percent": 29, "with_spin_orbit": {"sizes_of_spin_moments_μB": {"Np": {"from": 3.22, "to": 3.39}}, "net_spin_moment_μB_per_formula_unit": 10.86}, "without_it_on_the_same_k_points": {"sizes_of_spin_moments_μB": {"Np": {"from": 3.43, "to": 3.57}}, "net_spin_moment_μB_per_formula_unit": 11.46}, "list_of_orders_from_another_structure_or_filling": [{"order": "spins opposed in all of the Np1–Np1 pairs at 3.97 Å, half of the Np2–Np2 pairs at 3.97 Å, half of the Np1–Np2 pairs at 3.97 Å and all of the Np2–Np2 pairs at 5.62 Å", "energy_meV_per_magnetic_atom": -0.2}, {"order": "parallel spins", "energy_meV_per_magnetic_atom": 0}, {"order": "spins opposed in none of the Np1–Np1 pairs at 3.97 Å, none of the Np2–Np2 pairs at 3.97 Å, half of the Np1–Np2 pairs at 3.97 Å and 1/3 of the Np2–Np2 pairs at 5.62 Å", "energy_meV_per_magnetic_atom": 17.3}]}, "ground_state": {"method": "r²SCAN", "program": "dft", "energy_above_hull_meV_per_atom": 0}, "notes_on_the_results": {"notes": ["By their coarse meshes of k-points, the list's energies can be several meV off.", "The runs in the list of orders had another structure, spin state or filling of the orbitals than the ground state, so their energies don't measure the coupling of its spins.", "The magnetic order is undecided, since an order that lay near or below parallel spins in rougher runs has no final run on this structure. The values are for the lowest that has one.", "This is the lowest state found from nine collinear starts. The list's distances and energies, per Np, are from rougher runs with fewer k-points, on the structure to which parallel spins first relaxed. With the full k-points, the best other state (spins opposed in none of the Np1–Np1 pairs at 3.97 Å, none of Np2–Np2 at 3.97 Å, all of Np1–Np2 at 3.97 Å and none of Np2–Np2 at 5.62 Å) lies 34 meV per Np higher. Relaxing the crystal in its magnetic order failed or led to another order, so its structure is not its own minimum. The list leaves out further states, from +34 up.", "Parallel spins gain 49 meV per Np by a distortion that changes the crystal's symmetry, to which an opposed order led. Much of that gain may come from another filling of the f orbitals, and not from the atoms' moves.", "A distortion to a lower symmetry strains the crystal by up to 0.4%, which is averaged out in the structure that is given.", "Another order, which lay 0.2 meV per Np below parallel spins in the rougher runs, has no final run on this state's structure. So their lead may be smaller."]}}